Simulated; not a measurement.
{"formula": "Ba2SrTaO6", "space_group": "P2_1/c", "property": "Bader charges", "method": {"name": "r²SCAN, with Bader's analysis of the density", "program": "our DFT code", "known_error": "In our tests on over 100 crystals, our DFT code's and VASP's mean charges of an element differed by 0.01 e in the median, and by about 0.3 e at most, in perchlorates, where our DFT code's match a calculation with all the electrons."}, "notes": ["Sites are numbered by element in the order of the structure's list, and are given only where an element's atoms differ by 0.05 e or more.", "A Bader charge is not an oxidation state: in a salt it's usually smaller, and in an alloy it also counts how the atoms share the space.", "Our own script averages the atoms' charges, and gives any maximum of the density on a bond between two like atoms of a non-metal or metalloid to those atoms.", "Electrons between the atoms, as in an electride, count as an atom's unless the density has a maximum there.", "The values leave out spin–orbit coupling.", "The remaining notes are on the crystal's structure and ground state.", "r²SCAN can give a metal moments that are too large, or that the real one lacks, and can choose the wrong order."], "caution": "The crystal's structure or ground state is in some doubt; see the notes after the results.", "values": {"mean_charges_e": {"Ba": 1.59, "Sr": 1.59, "Ta": 3.0, "O": -1.3}, "charges_of_unlike_sites_e": {"O1": -1.28, "O2": -1.33, "O3": -1.28}, "mean_basin_volumes_Å3": {"Ba": 24.0, "Sr": 15.8, "Ta": 8.9, "O": 15.2}}, "structure": {"cell": {"a": 6.133, "b": 6.183, "c": 10.583, "beta": 125.06}, "sites": [["Ba", "4e", 0.2586, 0.031, 0.7492], ["Sr", "2a", 0, 0, 0], ["Ta", "2d", 0.5, 0, 0.5], ["O", "4e", 0.1999, 0.0236, 0.2777], ["O", "4e", 0.2851, 0.6949, 0.0382], ["O", "4e", 0.355, 0.2462, 0.0459]], "relaxed_in": "r²SCAN", "starting_structure": "a calculated one from the Alexandria database"}, "ground_state": {"method": "r²SCAN", "program": "our DFT code", "energy_above_hull_meV_per_atom": 77, "magnetic_order": "ferromagnetic", "kind_of_order_is_decided_in_this_method": false}, "notes_on_the_results": {"notes": ["The remaining notes are on the crystal's structure and ground state.", "The magnetic order is undecided, since the lowest states are too close to rank with confidence.", "The crystal's carriers and moments are those of holes in its anions' p bands. A functional without exact exchange spreads such holes too far, and so can a hybrid on the same symmetric structure. A real crystal would probably trap them, on single anions or in bonds between two, and not be a magnetic metal."]}, "run_times": {"this_property": ["Our DFT code, r²SCAN single point with Bader charges (20 atoms, 280 k-points, spin-polarised): 64 s on 16 vCPUs (AMD EPYC)."]}}